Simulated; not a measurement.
{"property": "core-level binding energies and their shifts (XPS)", "surface": "AlN(10-10), with one NH₂ on each top Al and one H on each top N", "species": "What this step leaves on the surface.", "step": "Later ligand exchange, on AlN(10-10), with one NH₂ on each top Al and one H on each top N: first AlMe₃ monomer binds at N–H and loses Me as CH₄; and in this step the grafted group loses Me as CH₄ to another N–H", "equation": "N–H* + N–AlMe₂* → (N)₂AlMe* + CH₄", "notation": "A star marks what is bound to the surface. The atoms before a grafted atom count the surface's hydrogens that its ligands have taken, and it may be bonded to more. Me is methyl.", "molecules": ["AlMe₃, trimethylaluminium (TMA)", "CH₄, methane"], "structure_from": "r²SCAN+rVV10 in our DFT code relaxed it, after a search with a learned potential. In that functional the step's energy is +0.33 eV, where a negative one is downhill. That doesn't show that the step occurs, and the product may have lower forms.", "series": ["Core levels after a step on several surfaces: first AlMe₃ monomer binds at X–H and loses Me as CH₄; and in this step the grafted group loses Me as CH₄ to another X–H, changing the surface", "Core levels after a step on AlN(10-10), with one NH₂ on each top Al and one H on each top N: first AlL₃ binds at N–H and loses L as HL; and in this step the grafted group loses L as HL to another N–H, changing the ligand L", "Core levels after a step on AlN(10-10), with one NH₂ on each top Al and one H on each top N: first a precursor of Al binds at N–H and loses Me as CH₄; and in this step the grafted group loses Me as CH₄ to another N–H, changing the rest of the precursor", "Core levels after a step on AlN(10-10), with one NH₂ on each top Al and one H on each top N: AlMe₃ monomer loses one Me after another, the first as it arrives from the gas, changing the number of ligands already lost"], "slab": "The slab was cut from the bulk crystal, with 4 bilayers and the same ending on its back. That and the lowest 2 bilayers are held. The best arrangements from annealing with the learned potential PET-MAD-S were at most 0.01 eV lower in DFT. Here its cell has 49 Al, 60 N, 37 H and C in all, on 0.93 nm², which makes 1.08 of the added species per nm².", "definition": "A binding energy is the energy that takes one electron out of that atom's core shell, with the other electrons relaxed and the nuclei held, as in the main line of an X-ray photoelectron spectrum (XPS). It counts from the clean face's vacuum level, with the substrate's own lines held where they are on the clean face, as spectra are aligned in practice. A measured spectrum counts from the sample's Fermi level, and so lies several eV lower, so it's the distances between the lines here, the substrate's included, that compare with one. A shift is this line less the other, so that a positive one is a higher binding energy. Its initial-state part is the change in the depth of the shell's Kohn–Sham level without a hole, and its final-state part is the rest, which is negative where the hole is better screened. Satellites, multiplets and vibrations are left out.", "method": "Plane-wave PAW DFT in VASP 6.6.1, in r²SCAN, HSE06 and PBEsol, all on that one structure, with a cutoff of 450 eV, real-space projectors, Gaussian smearing of 0.05 eV, the Γ point, and the Coulomb kernel cut off across the vacuum. The PAW files are Al_GW, N_GW, H and C. Each energy is the difference of two self-consistent total energies, with and without the hole (ΔSCF). The hole is spherical and has no spin, and the rest of the core is frozen. The runs have no spin. The electron leaves the slab. Our own classical correction turns the thin slab, with a hole in every cell, into a thick solid with one hole. It treats the hole as a charge in a layered dielectric (after Komsa and Pasquarello, Phys. Rev. Lett. 110, 095505, 2013), whose permittivity is the slab's own answer to a field in r²SCAN. With a hole the bands' fillings are held, with few or no empty bands, so VASP's warnings of too few bands and of their order are expected. The energy is minimised until a step gains under 3 meV, or for at most 16 steps (twice, if those still gain over 30), in PBEsol from the ground state's orbitals, and then in each other functional from the last one's. That aims at the state which grows out of the ground state, though where the hole pulls an empty level down, electrons can drift into it. Charges are Bader's, from critic2, and count the hole's own. They're only a rough guide to a shift, since a hole makes its atom's basin swell, and the border between two atoms of one element moves easily. So a species' gain of Bader electrons overstates what the hole draws from the slab, most of all where its atom is bonded to the surface. A bond here is a distance within about 0.4 Å of the sum of two covalent radii. For H that is 0.3 Å, so a line's fragment may be named without an H that bridges to the surface.", "scale": "The calculation gives only differences, so each functional is made to match one measured line of each element, which no shift depends on: Al 2p3/2 at 72.7 eV from the Fermi level in aluminium (as given by Preobrajenski et al., 2021), with HSE06 made to match r²SCAN on AlCl3 gas instead; C 1s at 290.84 eV in CH4 gas (as given by Wang and Chong, 2025); N 1s at 405.52 eV in NH3 gas (as given by Jana and Herbert, 2023). ", "known_errors": "Our lab check was on OH, water and small molecules on oxides, half of them on TiO₂. r²SCAN missed 14 measured shifts between two lines of one element in one sample by 0.30 eV on average, or 11% of their mean size (HSE06 by 0.31 eV and PBEsol by 0.29 eV), and by 1.1 at most, and had the right sign in 14 of the 14 of 0.2 eV or more. It missed 4 distances between lines of unlike elements by 0.34 eV on average, or 0.16% (HSE06 by 0.26 eV and PBEsol by 0.53 eV), and by 0.5 at most. That met our own marks. It had no case like this one, with such a species on this sort of substrate, so these values' errors may be larger. The scale of Al is set in a metallic crystal, and carries over to other materials less well. On such scales r²SCAN's binding energies of gases were off from measurements by -0.1 to +0.1 eV for Sn, -1.2 to -0.3 eV for Ti, -1.1 to -0.3 eV for Cr, +0.3 to +0.4 eV for Fe and +0.2 to +0.9 eV for Co (at most 0.3%), and no other element was tested. A distance between such a line and another element's has that error too, and shifts between like compounds should be surer. On the molecules by which we chose the PAW files, r²SCAN's shifts differed on average from those of all-electron PySCF, whose whole core relaxes, by 0.15 eV for Al (6%; 6 molecules; 0.09 eV in the final-state part alone), 0.05 eV for C (1%; 10 molecules; 0.03 eV in the final-state part alone) and 0.04 eV for N (1%; 8 molecules; 0.02 eV in the final-state part alone). In tests on a few insulators and semiconductors, a line moved by 0.03 eV on average and 0.16 at most with the holes twice as far apart, at the same coverage (21 holes, in PBEsol); by 0.03 eV on average and 0.10 at most with a thicker slab (9 holes, in PBEsol); by 0.01 eV on average and 0.08 at most with a finer k-mesh (15 holes, in PBEsol); by 0.03 eV on average and 0.13 at most with a cutoff of 600 eV and exact projectors (9 holes, in r²SCAN). Between our thin slabs of one compound, the distance of the substrate's own lines from each other varies by up to about 0.4 eV (0.7 in SrTiO₃). No shift of a surface species from a free molecule was checked against measurements, and such a one also has the error of the face's vacuum level. The lines are for this coverage, and include the field of the species in the other cells. In three PBEsol tests outside metals, a quarter of the coverage moved a line by 0.14 to 0.37 eV, or 14 to 27% of the species' change to the vacuum level. A line also depends on its structure: bonds 0.02 Å shorter moved one molecule's Hf 4f by 0.22 eV.", "substrate": {"about": "Its own lines are of a hole on one atom near the clean slab's middle, which is only 6 Å under its outermost atoms, moved by their initial-state shifts to the mean of that element's atoms there.", "binding_energy_eV": {"Al 2p3/2": {"r²SCAN": 77.44, "HSE06": 77.36, "PBEsol": 77.21}, "N 1s": {"r²SCAN": 400.87, "HSE06": 400.94, "PBEsol": 400.94}}, "electronic_permittivity_in_the_slab's_middle_in_r²SCAN": 4.1, "change_of_the_vacuum_level_from_the_clean_face's_in_r²SCAN_eV": 0.07}, "lines": [{"line": "Al 2p3/2", "atom": "Al1", "which_is": "Al in CH3Al, bonded to C, and to 3 N of the surface", "atoms_like_it_with_itself": 1, "bond_lengths_ang": {"C": [1.96], "surface N": [1.91, 1.91, 2.03]}, "height_over_the_clean_face's_outermost_heavy_atom_ang": 0.0, "binding_energy_eV": {"r²SCAN": 77.57, "HSE06": 77.51, "PBEsol": 77.39}, "shifts": [{"from": "the substrate's own line", "eV": {"r²SCAN": 0.14, "HSE06": 0.15, "PBEsol": 0.18}, "initial-state_part_in_r²SCAN_eV": -0.19, "final-state_part_in_r²SCAN_eV": 0.33}, {"from": "free AlMe3's Al bonded to 3 C", "eV": {"r²SCAN": -1.77, "HSE06": -1.79, "PBEsol": -1.93}, "initial-state_part_in_r²SCAN_eV": -0.25, "final-state_part_in_r²SCAN_eV": -1.52}], "in_r²SCAN": {"bader_charge_without_and_with_the_hole_e": [2.36, 2.53], "species'_gain_of_bader_electrons_with_the_hole": 0.55, "correction_for_the_hole's_images_already_included_eV": 3.89}}, {"line": "C 1s", "atom": "C2", "which_is": "C in CH3Al, bonded to 3 H and Al", "atoms_like_it_with_itself": 1, "bond_lengths_ang": {"H": [1.09, 1.09, 1.1], "Al": [1.96]}, "height_over_the_clean_face's_outermost_heavy_atom_ang": 1.7, "binding_energy_eV": {"r²SCAN": 287.95, "HSE06": 287.99, "PBEsol": 287.98}, "shifts": [{"from": "free AlMe3's C bonded to 3 H and Al", "eV": {"r²SCAN": -1.51, "HSE06": -1.49, "PBEsol": -1.56}, "initial-state_part_in_r²SCAN_eV": -0.37, "final-state_part_in_r²SCAN_eV": -1.14}], "in_r²SCAN": {"bader_charge_without_and_with_the_hole_e": [-0.68, -1.35], "species'_gain_of_bader_electrons_with_the_hole": 0.15, "correction_for_the_hole's_images_already_included_eV": 4.22}}, {"line": "N 1s", "atom": "N3", "which_is": "surface N bonded to 2 H and Al, and to Al of the species", "atoms_like_it_with_itself": 1, "bond_lengths_ang": {"H": [1.02, 1.03], "Al": [1.9], "species Al": [1.91]}, "hydrogen_bonds": ["donated to N, 1.93 Å from the H"], "height_over_the_clean_face's_outermost_heavy_atom_ang": 0.0, "binding_energy_eV": {"r²SCAN": 402.93, "HSE06": 402.96, "PBEsol": 402.85}, "shifts": [{"from": "the substrate's own line", "eV": {"r²SCAN": 2.06, "HSE06": 2.03, "PBEsol": 1.91}, "initial-state_part_in_r²SCAN_eV": 0.96, "final-state_part_in_r²SCAN_eV": 1.1}], "in_r²SCAN": {"bader_charge_without_and_with_the_hole_e": [-1.75, -1.48], "correction_for_the_hole's_images_already_included_eV": 3.84}}, {"line": "N 1s", "atom": "N4", "which_is": "surface N bonded to H and Al, and to Al of the species", "atoms_like_it_with_itself": 1, "bond_lengths_ang": {"H": [1.02], "Al": [1.85], "species Al": [1.91]}, "hydrogen_bonds": ["accepted from N, 1.93 Å from the H"], "height_over_the_clean_face's_outermost_heavy_atom_ang": -0.2, "binding_energy_eV": {"r²SCAN": 400.75, "HSE06": 400.78, "PBEsol": 400.86}, "shifts": [{"from": "the substrate's own line", "eV": {"r²SCAN": -0.12, "HSE06": -0.16, "PBEsol": -0.09}, "initial-state_part_in_r²SCAN_eV": -0.52, "final-state_part_in_r²SCAN_eV": 0.4}], "in_r²SCAN": {"bader_charge_without_and_with_the_hole_e": [-1.92, -1.5], "correction_for_the_hole's_images_already_included_eV": 3.83}}, {"line": "N 1s", "atom": "N5", "which_is": "surface N bonded to 3 Al, and to Al of the species", "atoms_like_it_with_itself": 1, "bond_lengths_ang": {"Al": [1.87, 1.92, 1.93], "species Al": [2.03]}, "height_over_the_clean_face's_outermost_heavy_atom_ang": -1.6, "binding_energy_eV": {"r²SCAN": 400.99, "HSE06": 401.06, "PBEsol": 401.06}, "shifts": [{"from": "the substrate's own line", "eV": {"r²SCAN": 0.12, "HSE06": 0.12, "PBEsol": 0.12}, "initial-state_part_in_r²SCAN_eV": 0.15, "final-state_part_in_r²SCAN_eV": -0.03}], "in_r²SCAN": {"bader_charge_without_and_with_the_hole_e": [-2.4, -1.77], "correction_for_the_hole's_images_already_included_eV": 3.66}}], "agreement_of_the_functionals": {"shifts_whose_sign_they_agree_on": 5, "shifts_whose_sign_they_disagree_on": 0, "other_shifts_within_0.1_eV_of_zero_in_one_or_more": 1, "their_mean_span": "0.08 eV, or 9% of the shifts' mean size"}, "clean_face's_top_atoms'_binding_energies_in_r²SCAN_eV": ["N bonded to 2 H and Al, 0.0 Å deep: 401.86", "Al bonded to 4 N, 1.7 Å deep: 77.46", "N bonded to H and 3 Al, 1.8 Å deep: 401.85", "N bonded to 4 Al, 2.7 Å deep: 400.91", "Al bonded to 4 N, 2.7 Å deep: 77.59"], "structure": {"about": "In Å, with z along the outward normal. The atoms with lines are numbered, and the rest of the species and the slab's nearest atoms follow.", "cell_ang": [[10.556, 0.0, 0.0], [-4.685, 8.773, 0.0], [0.0, 0.0, 26.0]], "atoms": ["Al1 0.00 0.00 0.00", "C2 0.37 -0.89 1.71", "N3 -1.73 0.80 -0.04", "N4 0.96 1.64 -0.19", "N5 -0.19 -1.18 -1.65", "H -0.34 -1.68 1.94", "H 1.38 -1.31 1.80", "H 0.28 -0.14 2.51", "H -1.73 1.55 0.65", "H 1.28 1.95 0.73", "H -2.53 0.18 0.15", "Al 0.99 2.72 -1.68", "Al 0.83 -0.05 -2.74", "Al -1.76 1.41 -1.83", "Al -1.84 -1.46 -2.60", "Al 0.62 -2.92 -1.67", "H 2.30 0.52 -1.02", "H 0.91 -3.13 0.80", "H 3.73 -1.51 0.73", "H 2.90 -2.84 0.28", "H 3.20 2.97 0.30", "N -0.11 1.59 -2.73", "N 2.54 0.11 -1.94", "N -4.31 -0.54 0.01", "N -2.83 0.14 -2.68", "N 3.57 -2.15 -0.03", "H -4.55 0.15 0.71", "H -2.78 3.47 -0.93", "N -2.60 3.08 -1.86", "N 0.85 -3.71 -0.02", "N 2.26 -2.78 -2.66", "N -0.48 -4.19 -2.63"]}, "run_times": ["the ground state of a slab in VASP, in PBEsol and then r²SCAN and then HSE06, with its answer to a field (147 atoms): 773 s on 16 vCPUs (AMD EPYC).", "a core hole of a slab in VASP, in PBEsol and then r²SCAN and then HSE06, 5 runs (147 atoms): 408 to 737 s each on 16 vCPUs (AMD EPYC, Intel Xeon)."]}